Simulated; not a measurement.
{"formula": "ZnBeTe2", "space_group": "Pmn2_1", "property": "relaxed structure and formation energy", "method": {"name": "r²SCAN+rVV10", "program": "our DFT code", "known_error": "On compounds with a large volume per atom in our tests, it missed measured formation enthalpies by 0.06 eV per atom and volumes by 1.7% on average. Its competing phases and elements may have used any of our builds. Put on one zero, their energies agreed within 0.13 meV per atom in nine of ten, but about one magnetic run in fifty ended in another state."}, "notes": ["A learned potential took the relaxation's first steps, and DFT finished it. No distortion of lower symmetry was looked for, except any that an order of spins or orbitals brings, so the crystal may be unstable against one.", "The values with spin–orbit coupling rest on a further run, with no atom moved. All the others leave it out. In our tests on six compounds, our DFT code and VASP differed by 0.01 eV per atom on average in the coupling's effect on the formation energy.", "The hull is built from a list of measured and predicted phases of these elements, in the same method. Most of those were relaxed by a learned potential and then loosely by DFT, which in a few left the potential's cell as it was.", "A label such as Te1 counts that element's sites, in the structure's order.", "The formation energy is relative to hcp Zn, hcp Be and trigonal Te.", "Our list of phases has no other structure of this formula, so none was compared.", "The gap in r²SCAN+rVV10 is typically 20 to 30% too narrow, by our tests.", "With spin–orbit coupling a gap in r²SCAN+rVV10 is usually too narrow, so it needn't be nearer the real one than the gap without."], "values": {"formation_energy_eV_per_atom": -0.473, "energy_above_hull_meV_per_atom": 24, "cohesive_energy_eV_per_atom": 3.12, "band_gap_eV": 2.11, "gap_is_direct": false, "least_direct_gap_eV": 2.2, "density_g_per_cm3": 5.44, "volume_Å3_per_atom": 25.17, "magnetic_order": "none", "formation_energy_with_spin_orbit_eV_per_atom": -0.463, "band_gap_with_spin_orbit_eV": 1.86, "least_direct_gap_with_spin_orbit_eV": 1.99, "dimensions_of_bonding": 3, "is_polar": true, "nearest_neighbours_Å": {"Be–Te": 2.43, "Zn–Te": 2.6}, "neighbours": {"Zn": "4 Te (2 at 2.60, 1 at 2.61 and 1 at 2.63 Å) [ZnTe₄ tetrahedron, angles 105 to 113°]", "Be": "4 Te (1 at 2.43, 1 at 2.48 and 2 at 2.49 Å) [BeTe₄ tetrahedron]", "Te1": "1 Be at 2.43 Å and 3 Zn (2 at 2.60 and 1 at 2.61 Å)", "Te2": "3 Be (1 at 2.48 and 2 at 2.49 Å) and 1 Zn at 2.63 Å"}, "lowest_mixture_of_other_formulas": [{"formula": "BeTe", "space_group": "F-43m", "share_of_atoms": 0.5, "formation_energy_eV_per_atom": -0.461, "structure_is_from": "the Materials Project"}, {"formula": "ZnTe", "space_group": "F-43m", "share_of_atoms": 0.5, "formation_energy_eV_per_atom": -0.534, "structure_is_from": "the Materials Project"}], "energy_above_that_mixture_meV_per_atom": 24}, "structure": {"cell": {"a": 4.121, "b": 7.19, "c": 6.796}, "sites": [["Zn", "2a", 0, 0.0901, 0], ["Be", "2a", 0, 0.4222, 0.4972], ["Te", "2a", 0, 0.1013, 0.3837], ["Te", "2a", 0, 0.4316, 0.8623]], "relaxed_in": "r²SCAN+rVV10", "before_relaxation": {"source": "a calculated one from the Alexandria database", "space_group": "Pmn2_1", "cell": {"a": 4.163, "b": 7.274, "c": 6.858}, "sites": [["Zn", "2a", 0, 0.0906, 0], ["Be", "2a", 0, 0.4227, 0.4974], ["Te", "2a", 0, 0.1035, 0.3853], ["Te", "2a", 0, 0.4335, 0.862]]}}, "notes_on_the_results": {"notes": ["Through its 4 Te, Zn shares corners with 6 Zn (Zn–Te–Zn 105 to 107°) and 6 Be. Through its 4 Te, Be shares corners with 6 Zn and 6 Be (Be–Te–Be 112°).", "No moments survive from a start with parallel spins.", "The band gap is indirect, from Γ to a point near k = (0.48, 0.5, 0.01). The least direct gap lies at Γ. Here k is in the reciprocal axes of the conventional cell."]}, "run_times": {"relaxation_and_ground_state": ["The learned potential PET-MAD, first guess at the structure, which DFT may not use (8 atoms): 13 s on 4 vCPUs (AMD EPYC).", "Our DFT code, r²SCAN+rVV10 single point, 3 runs (8 atoms): from 7 s (45 k-points) to 13 s (180 k-points) on 4 vCPUs (AMD EPYC), summing to 29 s.", "Our DFT code, r²SCAN+rVV10 relaxation (8 atoms, 54 k-points, 5 steps): 9 s on 4 vCPUs (AMD EPYC).", "Our DFT code, r²SCAN+rVV10 single point with band energies, 4 runs (8 atoms, 54 k-points): from 6 s (bands at 7 k-points) to 13 s (bands at 78 k-points) on 4 vCPUs (AMD EPYC), summing to 32 s.", "Our DFT code, r²SCAN+rVV10+SOC single point with band energies, 2 runs (8 atoms, 45 k-points): 11 s (with a search for the band edges over many further k-points) and 12 s (bands at 13 k-points) on 16 vCPUs (AMD EPYC).", "Together these used 12 vCPU-minutes."]}}